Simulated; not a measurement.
{"step": "AlH2(N(CH3)3)* → AlH2* + N(CH3)3*", "face": "γ-TiAl(110)", "about": "Part of a network of reactions for the thermal atomic layer deposition of TiAl on itself. The slab was cut from the crystal at rev-vdW-DF2's lattice (a = 2.808, c = 4.064 Å), and is 8.4 Å thick, with its lowest 57% of atoms held and Al outermost. Its indices are those of the usual four-atom cell, whose a is √2 times that one. In rev-vdW-DF2 it had the lowest surface energy, by only 1 to 3%, of 8 endings of 5 low-index faces that aren't polar, each in its smallest cell, at chemical potentials midway between those of the film's equilibria with its two neighbouring solids. In rev-vdW-DF2's tests of this slab with Cl, CO and an adatom, a finer k-mesh than the energies' moved an energy of adsorption by up to 0.02 eV (1.3%), a wider cell (where the site was the same) by 0.02 eV (1.4%), and more held layers by 0.09 eV (6.0%), where the percentages are of those energies' mean size. The film is taken to be this form of the crystal, though it may grow in another, or be amorphous. The clean slab has no moment in rev-vdW-DF2, but r²SCAN+rVV10 has a magnetic state that is 5 meV an atom lower, which isn't used.", "method": "Plane-wave PAW DFT in our DFT code. rev-vdW-DF2 made the structures and vibrations, from starts that learned potentials proposed, and r²SCAN+rVV10, optB88-vdW and RPBE are single points on those structures. optB88-vdW is close kin to rev-vdW-DF2, so their agreement shows little, and RPBE has no dispersion, so it binds large fragments too weakly. A star marks what is adsorbed. Each fragment is alone in its cell on a clean face, where a film that grows is crowded and rough. Energies are electronic, with no zero-point energy unless they say so. The slab is Al48Ti36, with its lowest 48 atoms held, in a cell of 1.37 nm² by 27.5 Å, with a dipole correction. Its k-mesh is 2×2 shifted for structures and 3×3 for energies, which are extrapolated from a Gaussian smearing of 0.2 eV. Each energy had a search for lower electronic states. rev-vdW-DF2's also tested for a magnet, and the other methods have spin only where it found one. Wavenumbers are with the slab held still, so by the reduced mass the stretch of a bond to one of its atoms is too low, by up to about half where that atom is much the lighter. Reactants and products are each at their lowest found, and apart, from runs that aren't among those timed here. Atoms count as bonded within 1.22 times the sum of their covalent radii plus 0.1 Å, and hollows of different stacking aren't told apart.", "search": "The learned potential PET-MAD began 18 scans and 40 guesses with the bonds half made, and refined the lowest, which it also tried at 24 other places. Another learned potential climbed from 32 copies of the lowest tops. DFT tried 4 of the lowest paths, and a lower one may exist. Moves between sites and conformers are taken to be faster than the step. One calculator jumped between all these structures, which is the likely cause of any warning on its trajectory's energy.", "known_errors": ["Against 15 barriers of small molecules on Ru, Rh, Ir and NiAl, derived from measurements (three are those of functionals that match molecular beams, one of them RPBE), the mean absolute error was 0.41 eV (46% of the mean size) in rev-vdW-DF2, 0.50 (55%) in r²SCAN+rVV10, 0.35 (39%) in optB88-vdW and 0.16 (18%) in RPBE. On average rev-vdW-DF2 put the 7 from the gas 0.56 eV (77%) too low, the 5 splittings on the surface 0.29 eV (31%) too low and the 3 recombinations 0.28 eV (22%) too high. In rev-vdW-DF2, 29 differences between them of over 0.2 eV (0.87 on average) were 58% off, and 86% had the right sign. So rev-vdW-DF2 missed our pass mark (0.2 eV and 25%, with differences under 50% off and 85% right in sign). RPBE met it. Trends between faces are barely tested. No measured case had a halogen, a precursor or a large ligand, or was on Mo or a silicide.", "In all 26 whole reactions that were checked against tabulated enthalpies (of metal halides, carbonyls and RuO₄), all four methods put the way from the gaseous precursor to the film too far uphill, by a mean 1.6 to 1.9 eV a molecule (47% to 57% of the mean size). Their spread doesn't show this error, and how it's shared among the steps is unknown.", "A random 162 steps were searched again on PET-MAD alone, about three times as hard and from another seed. In rev-vdW-DF2 its top was over 0.1 eV lower (about 14% of a typical barrier) in 24, and that much higher in 11. Only 10 of the lower ones were converged saddles that lead to the products, and those were at most 0.5 eV lower.", "As a test of the program alone, VASP made r²SCAN+rVV10 single points on the same structures for 1099 steps of smaller fragments without spin. Its barriers differed from our DFT code's by a mean 0.004 eV (0.6% of their mean size), and by at most 0.03."], "outcome": "The top is a saddle that was converged on DFT's forces, with a negative curvature along its mode. DFT relaxations from its two sides gave the structures before and after it. Those could stop at 0.05 eV/Å, so either may be a shelf and no true minimum.", "top_above_the_reactants_eV": {"rev-vdW-DF2": 0.57, "r²SCAN+rVV10": 0.71, "optB88-vdW": 0.54, "RPBE": 0.47, "range": "0.24 eV, 42% of their mean size (0.17 eV without RPBE)"}, "reaction_energy_eV": {"rev-vdW-DF2": 0.06, "r²SCAN+rVV10": 0.14, "optB88-vdW": 0.05, "RPBE": 0.09, "range": "0.09 eV, of values near zero (0.09 eV without RPBE)", "signs": "agree"}, "rates": {"about": "By transition-state theory, at kT/h over the highest in free energy of the top and the two sides, with no tunnelling, diffusion or count of equivalent paths. Where two fragments meet, a constant is per site, and is to be multiplied by both coverages. The adsorbate's atoms vibrate harmonically on a rigid slab, with imaginary modes and those under 50 cm⁻¹ raised to that, which understates the entropy of what is loosely bound.", "°C": [200, 300, 400], "forward": {"rev-vdW-DF2_zero_point_change_to_the_top_eV": -0.05, "rev-vdW-DF2_prefactor_over_the_top_at_300_°C_per_s": "1.6e+13", "log10_rate_constant_per_s": {"rev-vdW-DF2": [7.6, 8.6, 9.4], "r²SCAN+rVV10": [6.1, 7.4, 8.3], "optB88-vdW": [7.9, 8.9, 9.6], "RPBE": [8.6, 9.5, 10.1], "range": [2.5, 2.1, 1.8], "range_without_RPBE": [1.8, 1.5, 1.3]}}, "backward": {"rev-vdW-DF2_zero_point_change_to_the_top_eV": -0.01, "rev-vdW-DF2_prefactor_over_the_top_at_300_°C_per_s": "5.4e+12", "log10_rate_constant_per_s": {"rev-vdW-DF2": [7.5, 8.4, 9.1], "r²SCAN+rVV10": [6.9, 7.9, 8.6], "optB88-vdW": [7.7, 8.6, 9.2], "RPBE": [8.7, 9.5, 10.0], "range": [1.8, 1.6, 1.4], "range_without_RPBE": [0.8, 0.7, 0.6]}}}, "in_rev-vdW-DF2": {"apart": {"AlH2(N(CH3)3)*": "Al to 4 Al and 1 Ti; H to 1 Al (×2)", "AlH2*": "Al to 4 Al and 1 Ti; H to 1 Al", "N(CH3)3*": "N to 1 Al"}, "along_the_path": {"before": {"eV_against_the_top_on_the_structures_mesh": -0.56, "parting_Al1–N6_Å": 2.1, "bonded": "Al to 4 Al and 1 Ti; H to 1 Al (×2)"}, "top": {"eV_against_the_top_on_the_structures_mesh": 0.0, "parting_Al1–N6_Å": 3.04, "bonded": "Al to 4 Al and 1 Ti; H to 1 Al"}, "after": {"eV_against_the_top_on_the_structures_mesh": -0.28, "parting_Al1–N6_Å": 3.66, "bonded": "Al to 3 Al and 2 Ti; N to 1 Al; H to 1 Al"}}, "at_the_top": {"bonds_to_the_slab_Å": {"Al1–Al(s)": [2.6, 2.84, 2.89, 3.16], "Al1–Ti(s)": [2.66], "H16–Al(s)": [1.73]}, "own_bonds_Å": {"C2–N6": 1.47, "N6–C7": 1.47, "N6–C11": 1.47, "Al1–H15": 1.6, "Al1–H16": 1.81}, "bader_charge_e": -0.62, "bader_charges_e": {"Al1": 0.97, "C2": 0.32, "N6": -0.98, "C7": 0.32, "C11": 0.3}, "work_function_eV": {"clean": 4.29, "with_it": 3.95}, "d_band_centre_of_the_bonded_atoms_when_clean_eV": 1.13, "largest_move_of_a_slab_atom_Å": 0.23, "wavenumbers_cm-1": "46i 46 61 80 106 140 147 208 263 272 290 306 411 411 419 429 547 566 811 1007 1011 1032 1069 1080 1082 1176 1238 1246 1351 1386 1387 1421 1423 1425 1432 1448 1451 1454 1806 2848 2854 2862 2961 2964 2985 3007 3014 3037", "structure_Å": "Al1 0.00 0.00 1.34; C2 1.72 -0.58 4.24; H3 0.71 -0.16 4.34; H4 2.04 -0.97 5.23; H5 2.40 0.23 3.95; N6 1.73 -1.63 3.22; C7 0.79 -2.69 3.57; H8 -0.23 -2.27 3.66; H9 1.05 -3.18 4.53; H10 0.78 -3.46 2.78; C11 3.09 -2.17 3.12; H12 3.13 -2.98 2.38; H13 3.78 -1.38 2.80; H14 3.44 -2.57 4.10; H15 -0.79 -0.01 2.73; H16 1.42 1.03 1.77; Ti(s) -0.21 -0.29 -1.30; Al(s) 1.86 -1.68 0.00; Al(s) -2.29 -1.69 -0.03; Al(s) 2.00 1.16 0.14; Al(s) -2.31 1.10 0.00"}}, "run_times": ["a search for a fragment's poses with the learned potential PET-MAD (100 atoms): 1,003 s on 16 vCPUs (Intel Xeon).", "a search for a step's saddles with the learned potential PET-MAD (100 atoms): 1,308 s on 16 vCPUs (AMD EPYC).", "rev-vdW-DF2 search for a saddle and its ends in our DFT code, with the learned potential PET-MAD choosing the steps, 2 runs (100 atoms): 390 to 1,048 s each on 16 vCPUs (AMD EPYC).", "rev-vdW-DF2 relaxation of a slab in our DFT code (84 atoms): 24 s on 16 vCPUs (AMD EPYC).", "rev-vdW-DF2 single point on a slab in our DFT code, with a search for lower electronic states, 3 runs (84 to 100 atoms): 22 to 327 s each on 16 vCPUs (AMD EPYC).", "r²SCAN+rVV10 single point on a slab in our DFT code, with a search for lower electronic states, 2 runs (84 to 100 atoms): 122 to 175 s each on 16 vCPUs (AMD EPYC).", "optB88-vdW single point on a slab in our DFT code, with a search for lower electronic states, 2 runs (84 to 100 atoms): 37 to 55 s each on 16 vCPUs (AMD EPYC).", "RPBE single point on a slab in our DFT code, with a search for lower electronic states, 2 runs (84 to 100 atoms): 27 to 52 s each on 16 vCPUs (AMD EPYC).", "searches for saddles and their ends with a learned potential, and not DFT (100 atoms): 35 s on one shared H100.", "rev-vdW-DF2 force constants of an adsorbate by finite differences in our DFT code, 3 runs (100 atoms): 585 to 1,590 s each on 16 vCPUs (AMD EPYC, Intel Xeon)."]}